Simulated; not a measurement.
{"formula": "MnSb4Se7", "space_group": "Cm", "property": "orbital make-up of the electronic states", "method": {"name": "r²SCAN+rVV10, with Löwdin's projections of the states", "program": "our DFT code", "known_error": "In our tests on 61 crystals, our DFT code and VASP agreed within 0.05 eV on a centre and 1 point on a share nine times in ten, but another choice of orbitals often changes a share by 10 to 60% of itself, and typically moves a centre by 0.1 eV, or by 0.3 for an early metal's d and 0.7 for a metal's p."}, "notes": ["Our DFT code projects the states on free atoms' orbitals, made orthogonal by Löwdin's method, and our own script averages over energy, so counts and shares are approximate.", "A shell's centre is the mean energy of the middle 80% of its filled states, over all its element's atoms, and its marks are the means around their 10% and 90% points. Its count includes its share of the bonds, so a formally empty shell has one too.", "Energies are from the valence-band top, and states are counted down to −12 eV, or −17 for Sb 5s, Sb 5p and Se 4p. A shell may have gaps between its marks, so its centre is a mean and needn't be a level. Weight in a distant band can pull a mark far out, and the centre too.", "The shares of the highest filled and the lowest empty state are means over any states that are degenerate with them. Those within 0.3 eV can differ, since a flatter band nearby can outweigh that state.", "The rest of the states lies in shells that aren't named, such as most elements' outer s, or in no orbital, as between the atoms. Most metals' empty p shells aren't projected on, so their neighbours' counts and shares take in part of that weight.", "These states are calculated without spin–orbit coupling, which would split Sb 5p and Se 4p.", "The remaining notes are on the crystal's structure and ground state.", "A non-collinear magnetic order, of which none was calculated, may be lower.", "Without a U, the gap in r²SCAN+rVV10 of a compound with moments on an open d shell can be several times too narrow.", "With spin–orbit coupling a gap in r²SCAN+rVV10 is usually too narrow, so it needn't be nearer the real one than the gap without.", "r²SCAN+rVV10 can choose the wrong magnetic order, or give one to a crystal that really has none."], "caution": "The crystal's structure or ground state is in some doubt; see the notes after the results.", "structure": {"cell": {"a": 13.279, "b": 4.002, "c": 12.517, "beta": 103.85}, "sites": [["Mn", "2a", 0, 0, 0], ["Sb", "2a", 0.1147, 0, 0.4419], ["Sb", "2a", 0.2627, 0, 0.8632], ["Sb", "2a", 0.4195, 0, 0.5733], ["Sb", "2a", 0.7468, 0, 0.1614], ["Se", "2a", 0.0771, 0, 0.6413], ["Se", "2a", 0.1196, 0, 0.1985], ["Se", "2a", 0.3836, 0, 0.0632], ["Se", "2a", 0.4634, 0, 0.3776], ["Se", "2a", 0.6294, 0, 0.9592], ["Se", "2a", 0.7768, 0, 0.4673], ["Se", "2a", 0.8795, 0, 0.803]], "relaxed_in": "r²SCAN+rVV10", "starting_structure": "a calculated one from the Alexandria database"}, "values": {"filled_shells": {"Mn 3d": {"electrons_per_atom": 5.3, "centre_eV": -3.16, "lower_mark_eV": -4.4, "upper_mark_eV": -1.3}, "Sb 5s": {"electrons_per_atom": 1.9, "centre_eV": -8.68, "lower_mark_eV": -13.0, "upper_mark_eV": -1.7}, "Sb 5p": {"electrons_per_atom": 2.5, "centre_eV": null, "lower_mark_eV": null, "upper_mark_eV": -1.9}, "Se 4p": {"electrons_per_atom": 4.6, "centre_eV": -2.97, "lower_mark_eV": -6.0, "upper_mark_eV": -0.9}}, "shares_within_0.3_eV_of_the_valence_band_top_percent": {"Se 4p": 68, "Mn 3d": 12, "Sb 5s": 11, "Sb 5p": 6, "the rest": 3}, "shares_within_0.3_eV_of_the_conduction_band_bottom_percent": {"Sb 5p": 68, "Se 4p": 17, "Sb 5s": 2, "Mn 3d": 1, "the rest": 13}, "shares_of_the_highest_filled_state_percent": {"Se 4p": 73, "Sb 5s": 16, "Sb 5p": 5, "Mn 3d": 2, "the rest": 3}, "shares_of_the_lowest_empty_state_percent": {"Sb 5p": 68, "Se 4p": 11, "Sb 5s": 1, "Mn 3d": 1, "the rest": 19}}, "ground_state": {"method": "r²SCAN+rVV10", "program": "our DFT code", "energy_above_hull_meV_per_atom": 21, "magnetic_order": "antiferromagnetic"}, "notes_on_the_results": {"notes": ["Part of Sb 5p lies far down, among the s bands, which pull its lower mark down to −11.4 eV, and can pull its centre too, which comes out at −4.40 eV, so neither is given as a value.", "The remaining notes are on the crystal's structure and ground state.", "The ground state's band edges weren't searched for again with spin–orbit coupling, so its gap with that may be too wide."]}, "run_times": {"this_property": ["Our DFT code, r²SCAN+rVV10 single point with density of states (24 atoms, 63 k-points, 350-point k-mesh for the density of states, spin-polarised): 6.0 min on 16 vCPUs (AMD EPYC)."]}}